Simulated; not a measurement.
{"series": "recombinative desorption, as the reaction changes (crystal: Si; face: (001)-2×1; cover of the other sites: H; site: the two atoms of one dimer; a guest atom: with one As atom in the nearest like top site that isn't bonded to the site)", "what_changes": "the reaction", "about": "These values are gathered from the members' own records, and the series may have further members that aren't given here. A pair of members is compared in the methods that have both. The methods disagree on it if two put it in opposite orders, each by more than any stated margin, and it's otherwise too close to tell if one is within that margin. Signs are counted likewise. A percentage is null where the mean size is within the margin. Agreement between methods doesn't show that they're right.", "quantities": [{"quantity": "the barrier from the lowest earlier minimum on the surface to the saddle, in eV", "methods_and_checks": ["Plane-wave PAW DFT on slabs in the DFT code, with no zero-point terms. A learned potential proposed the structures, r²SCAN+rVV10 converged them, and any other method is a single point on those. This sort of step missed our check against measurements. Against 6 measured barriers to the desorption of H₂ from Si, Ge and diamond, and of HCl and HBr from Ge, with zero-point terms added and the lowest of our mechanisms for each, r²SCAN+rVV10 was off by 0.33 eV on average (15% of their mean size), and too high in 4. On the same structures the error was 0.34 eV (15%) in HSE06-D3(BJ), 0.43 eV (19%) in rev-vdW-DF2, 0.49 eV (21%) in RPBE. Of 8 differences over 0.3 eV between those cases, r²SCAN+rVV10 had the right sign in 8, and was off by 0.63 eV (39%) on average. Most of the references rest on desorption peaks with an assumed prefactor, and are uncertain by about 15%. The largest misses, on diamond, are each for one mechanism. RPBE has no dispersion term, so can put a state that dispersion binds, as it does a large adsorbed molecule, far too high. The methods' agreement is therefore also counted without it."], "members": [{"member": "Cl* + H* → HCl(g), at the two atoms of one dimer (Si–Cl and Si–H)", "note": "Its own record lists a doubt. Its saddle is very loose, or another motion's.", "r²SCAN+rVV10": 2.81, "HSE06-D3(BJ)": 2.71, "rev-vdW-DF2": 2.56, "RPBE": 2.52}, {"member": "H* + H* → H₂(g), at the two atoms of one dimer (Si–H and Si–H)", "r²SCAN+rVV10": 2.68, "HSE06-D3(BJ)": 2.64, "rev-vdW-DF2": 2.51, "RPBE": 2.53}], "agreement": {"margin": 0.03, "all methods but RPBE": {"on_each_member's_sign": {"agree": 2, "disagree": 0}, "on_each_pair's_order": {"agree": 1, "disagree": 0}}, "all methods": {"on_each_member's_sign": {"agree": 2, "disagree": 0}, "on_each_pair's_order": {"agree": 0, "disagree": 0, "too_close_to_tell": 1}}, "HSE06-D3(BJ) against r²SCAN+rVV10": {"on_each_member's_sign": {"agree": 2, "disagree": 0}, "on_each_pair's_order": {"agree": 1, "disagree": 0}, "mean_difference": -0.07, "mean_absolute_difference_as_percent_of_the_mean_size": 2.6, "mean_absolute_difference_in_changes_between_members_as_percent_of_their_mean_size": 46.2}, "rev-vdW-DF2 against r²SCAN+rVV10": {"on_each_member's_sign": {"agree": 2, "disagree": 0}, "on_each_pair's_order": {"agree": 1, "disagree": 0}, "mean_difference": -0.21, "mean_absolute_difference_as_percent_of_the_mean_size": 7.7, "mean_absolute_difference_in_changes_between_members_as_percent_of_their_mean_size": 61.5}, "RPBE against r²SCAN+rVV10": {"on_each_member's_sign": {"agree": 2, "disagree": 0}, "on_each_pair's_order": {"agree": 0, "disagree": 0, "too_close_to_tell": 1}, "mean_difference": -0.22, "mean_absolute_difference_as_percent_of_the_mean_size": 8.0, "mean_absolute_difference_in_changes_between_members_as_percent_of_their_mean_size": 107.7}}}, {"quantity": "the largest rise on the whole way from the reactants to the products, any desorption included, in eV", "methods_and_checks": ["Plane-wave PAW DFT on slabs in the DFT code, with no zero-point terms. A learned potential proposed the structures, r²SCAN+rVV10 converged them, and any other method is a single point on those. This sort of step missed our check against measurements. Against 6 measured barriers to the desorption of H₂ from Si, Ge and diamond, and of HCl and HBr from Ge, with zero-point terms added and the lowest of our mechanisms for each, r²SCAN+rVV10 was off by 0.33 eV on average (15% of their mean size), and too high in 4. On the same structures the error was 0.34 eV (15%) in HSE06-D3(BJ), 0.43 eV (19%) in rev-vdW-DF2, 0.49 eV (21%) in RPBE. Of 8 differences over 0.3 eV between those cases, r²SCAN+rVV10 had the right sign in 8, and was off by 0.63 eV (39%) on average. Most of the references rest on desorption peaks with an assumed prefactor, and are uncertain by about 15%. The largest misses, on diamond, are each for one mechanism. RPBE has no dispersion term, so can put a state that dispersion binds, as it does a large adsorbed molecule, far too high. The methods' agreement is therefore also counted without it."], "members": [{"member": "Cl* + H* → HCl(g), at the two atoms of one dimer (Si–Cl and Si–H)", "note": "Its own record lists a doubt.", "r²SCAN+rVV10": 3.05, "HSE06-D3(BJ)": 3.0, "rev-vdW-DF2": 2.8, "RPBE": 2.52}, {"member": "H* + H* → H₂(g), at the two atoms of one dimer (Si–H and Si–H)", "r²SCAN+rVV10": 2.68, "HSE06-D3(BJ)": 2.64, "rev-vdW-DF2": 2.51, "RPBE": 2.53}], "agreement": {"margin": 0.03, "all methods but RPBE": {"on_each_member's_sign": {"agree": 2, "disagree": 0}, "on_each_pair's_order": {"agree": 1, "disagree": 0}}, "all methods": {"on_each_member's_sign": {"agree": 2, "disagree": 0}, "on_each_pair's_order": {"agree": 0, "disagree": 0, "too_close_to_tell": 1}}, "HSE06-D3(BJ) against r²SCAN+rVV10": {"on_each_member's_sign": {"agree": 2, "disagree": 0}, "on_each_pair's_order": {"agree": 1, "disagree": 0}, "mean_difference": -0.045, "mean_absolute_difference_as_percent_of_the_mean_size": 1.6, "mean_absolute_difference_in_changes_between_members_as_percent_of_their_mean_size": 2.7}, "rev-vdW-DF2 against r²SCAN+rVV10": {"on_each_member's_sign": {"agree": 2, "disagree": 0}, "on_each_pair's_order": {"agree": 1, "disagree": 0}, "mean_difference": -0.21, "mean_absolute_difference_as_percent_of_the_mean_size": 7.3, "mean_absolute_difference_in_changes_between_members_as_percent_of_their_mean_size": 21.6}, "RPBE against r²SCAN+rVV10": {"on_each_member's_sign": {"agree": 2, "disagree": 0}, "on_each_pair's_order": {"agree": 0, "disagree": 0, "too_close_to_tell": 1}, "mean_difference": -0.34, "mean_absolute_difference_as_percent_of_the_mean_size": 11.9, "mean_absolute_difference_in_changes_between_members_as_percent_of_their_mean_size": 102.7}}}, {"quantity": "the reaction energy, in eV", "methods_and_checks": ["Plane-wave PAW DFT on slabs in the DFT code, with no zero-point terms. A learned potential proposed the structures, r²SCAN+rVV10 converged them, and any other method is a single point on those. This sort of step missed our check against measurements. Against 6 measured barriers to the desorption of H₂ from Si, Ge and diamond, and of HCl and HBr from Ge, with zero-point terms added and the lowest of our mechanisms for each, r²SCAN+rVV10 was off by 0.33 eV on average (15% of their mean size), and too high in 4. On the same structures the error was 0.34 eV (15%) in HSE06-D3(BJ), 0.43 eV (19%) in rev-vdW-DF2, 0.49 eV (21%) in RPBE. Of 8 differences over 0.3 eV between those cases, r²SCAN+rVV10 had the right sign in 8, and was off by 0.63 eV (39%) on average. Most of the references rest on desorption peaks with an assumed prefactor, and are uncertain by about 15%. The largest misses, on diamond, are each for one mechanism. RPBE has no dispersion term, so can put a state that dispersion binds, as it does a large adsorbed molecule, far too high. The methods' agreement is therefore also counted without it."], "members": [{"member": "Cl* + H* → HCl(g), at the two atoms of one dimer (Si–Cl and Si–H)", "note": "Its own record lists a doubt.", "r²SCAN+rVV10": 3.05, "HSE06-D3(BJ)": 3.0, "rev-vdW-DF2": 2.8, "RPBE": 2.49}, {"member": "H* + H* → H₂(g), at the two atoms of one dimer (Si–H and Si–H)", "r²SCAN+rVV10": 2.21, "HSE06-D3(BJ)": 2.18, "rev-vdW-DF2": 1.96, "RPBE": 1.84}], "agreement": {"margin": 0.03, "all methods but RPBE": {"on_each_member's_sign": {"agree": 2, "disagree": 0}, "on_each_pair's_order": {"agree": 1, "disagree": 0}}, "all methods": {"on_each_member's_sign": {"agree": 2, "disagree": 0}, "on_each_pair's_order": {"agree": 1, "disagree": 0}}, "HSE06-D3(BJ) against r²SCAN+rVV10": {"on_each_member's_sign": {"agree": 2, "disagree": 0}, "on_each_pair's_order": {"agree": 1, "disagree": 0}, "mean_difference": -0.04, "mean_absolute_difference_as_percent_of_the_mean_size": 1.5, "mean_absolute_difference_in_changes_between_members_as_percent_of_their_mean_size": 2.4}, "rev-vdW-DF2 against r²SCAN+rVV10": {"on_each_member's_sign": {"agree": 2, "disagree": 0}, "on_each_pair's_order": {"agree": 1, "disagree": 0}, "mean_difference": -0.25, "mean_absolute_difference_as_percent_of_the_mean_size": 9.5, "mean_absolute_difference_in_changes_between_members_as_percent_of_their_mean_size": 0.0}, "RPBE against r²SCAN+rVV10": {"on_each_member's_sign": {"agree": 2, "disagree": 0}, "on_each_pair's_order": {"agree": 1, "disagree": 0}, "mean_difference": -0.465, "mean_absolute_difference_as_percent_of_the_mean_size": 17.7, "mean_absolute_difference_in_changes_between_members_as_percent_of_their_mean_size": 22.6}}}]}